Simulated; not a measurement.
{"material": "amorphous Zr₀.₆Ge₀.₄O₂ on Si", "family": "amorphous insulators on silicon, germanium and other cubic channels", "design": {"channel": "Si", "host": "Zr", "guest": "Ge", "share": 0.4, "nitrogen": 0}, "what": "band alignment of amorphous Zr₀.₆Ge₀.₄O₂ and Si(001), as the mean of 10 stacks", "method": "A stack is periodic, with two abrupt interfaces on Si(001), and has no native oxide, interlayer, hydrogen or fixed charge. The insulator has just enough extra anions to take the electrons of the faces' cut bonds. The insulator was melted and quenched between the faces by the learned potential PET-MAD, with every mass set to 25 u, under restraints that keep the channel whole, its back bonds free of anions, the anions apart and the film unpolarised. Then r²SCAN relaxed it for up to about eight steps at one k-point, with the channel's inner planes held, and lined up the two sides by the potentials at their atoms. The insulator's edges are medians over 6 cells of the glass alone, which PET-MAD quenched and r²SCAN relaxed. They are from PBE0 with 1/ε∞ of exact exchange, in one snapshot of PET-MAD's zero-point and 300 K vibrations. The channel's edges are HSE06's at r²SCAN's lattice, with the valence edge raised as spin–orbit coupling raises r²SCAN's. The code is our DFT code, but for the channel's lattice and spin–orbit shift and the glass's ε∞, which are VASP's. The optical permittivity is from r²SCAN in VASP.", "check_against_measurements": {"summary": "This method failed its check, against internal photoemission from one group on 12 channels and photoemission from seven groups on silicon. Between channels, a change in the insulator's conduction edge over the channel's valence edge was 0.68 eV off (root mean square), where 0.5 was allowed and predicting no change gives 0.70. A change of insulator was 0.69 eV off for electrons, against 0.64, and 0.87 for holes, against 0.92. Without silica, both were about twice as far off as predicting no change. Against internal photoemission, the conduction edges of insulators other than silica lay 0.5 eV too low on silicon, on average, and 0.5 eV too high on germanium. Barriers for holes were 0.7 eV too high on average, and Al₂O₃'s and HfO₂'s on silicon 0.9 to 2.3 eV too high. Nine of the alloy channels weren't compared, SiGe among them. The channel's gap, which the barrier for electrons subtracts, is unchecked, as are the density, the permittivity and the bonds.", "properties": {}}, "caveats": ["The potential feels no long-range field, and it sets where the ions near the interface end up, and so the interface's dipole. Melting eight pairs again in r²SCAN moved their mean barriers by up to 0.7 eV, and the standard errors leave that out.", "A stack has a gap if r²SCAN gives it over 0.3 eV at its one k-point. The others are averaged in, and the mean is unsound if they are the majority.", "By our own rule, a cell is partly crystallised if its cations' strongest Bragg peak is over half a perfect crystal's. Glassy ones have 0.15 to 0.4 of it, and some lie between.", "The hybrid's gaps of these glasses can miss those of real films by about 2 eV either way. Silica's is 9.9 eV against a measured 8.9 (Afanas'ev and Stesmans, 2000)."], "why_null": "On silicon, melts by this potential put the conduction edges of Al₂O₃, AlN and ZrO₂ 0.9 to 1.7 eV below those from internal photoemission, so such melts' barriers are left null where the cations are mostly Al or mostly Zr.", "against_photoemission": "This very pair wasn't compared. In the check's ZrO₂ on Si, the insulator's conduction edge over the channel's valence edge is 0.57 eV below the median of 3 series of measurements (whose values span 1.0 eV), and the barrier for holes is 0.30 eV above the median of 3 series of measurements (whose values span 0.6 eV). This design may miss by another amount.", "percent_of_stacks_with_a_gap": 60.0, "channel_gap_ev": 1.117, "values": {"electron_barrier_ev": null, "hole_barrier_ev": null, "insulator_gap_ev": 6.122, "density_g_cm3": 4.411, "optical_permittivity": 3.537}, "standard_errors_of_sampling": {"electron_barrier_ev": null, "hole_barrier_ev": null, "insulator_gap_ev": 0.182, "density_g_cm3": 0.053, "optical_permittivity": 0.05}, "standard_deviation_between_stacks_ev": 0.564, "with_the_glass_edges_from": {"r2scan": {"electron_barrier_ev": null, "hole_barrier_ev": null}, "hse06": {"electron_barrier_ev": null, "hole_barrier_ev": null}, "dielectric_dependent_pbe0_at_rest": {"electron_barrier_ev": null, "hole_barrier_ev": null}}, "partly_crystallised_but_counted_with_the_rest": {"stacks": "0 of 10", "cells_of_the_glass": "0 of 6"}, "definitions": "The barrier for holes is the channel's valence edge less the insulator's, and that for electrons is the insulator's conduction edge less the channel's. By our own rule, the glass's valence edge passes over one filled level for every 20 anions, which in oxides usually puts it 0.2 to 0.7 eV under the highest, and with nitrogen can put it further. Its conduction edge passes over up to as many empty levels that are spread over fewer than ten atoms.", "run_times": ["r²SCAN and HSE06 on the channel's crystal in our DFT code (8 atoms): 26 s on 16 vCPUs (Intel Xeon).", "melt, quench and vibrations of the glass with PET-MAD, 6 runs (105 atoms): 1,960 to 2,184 s each on 4 vCPUs (AMD EPYC).", "r²SCAN relaxation of the glass in our DFT code, 6 runs (105 atoms): 187 to 581 s each on 16 vCPUs (AMD EPYC, Intel Xeon).", "levels of the glass in our DFT code, once with HSE06 and twice with dielectric-dependent PBE0, 6 runs (105 atoms): 316 to 490 s each on 16 vCPUs (AMD EPYC).", "melt and quench of the insulator on the channel with PET-MAD, 10 runs (224 atoms): 482 to 1,218 s each on 16 vCPUs (AMD EPYC, Intel Xeon).", "r²SCAN relaxation of the stack in our DFT code, 10 runs (224 atoms): 126 to 474 s each on 16 vCPUs (AMD EPYC, Intel Xeon)."]}